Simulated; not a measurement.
{"formula": "BaPd(IO3)4", "space_group": "P1", "property": "refractive index and optical absorption", "method": {"name": "r²SCAN by independent particles, moved to HSE06's gap, without excitons, local fields, phonons or spin–orbit coupling", "program": "dft", "known_error": "In our tests on 54 crystals with direct gaps over 1.2 eV, it missed the refractive index measured below the gap by 3% on average, while Abbe numbers were about a quarter too high, and absorption near the edge was often only half the measured."}, "notes": ["If p, d or f levels of I form a band edge, spin–orbit coupling mixes them, which can brighten a weak or forbidden transition, though not one that parity forbids, and can shrink the spread between polarisations.", "If this gap lies between the filled and the empty d levels of Pd, excitations within that shell can absorb light far below it.", "The onsets share the error of HSE06's gap. We have no test on such crystals, and in our tests on nine compounds of Pd, Pt or Ir without moments, none an oxide, fluoride or chloride, HSE06 missed the measured gap by 0.3 eV on average, either way.", "Coordinates of k are in the reciprocal axes of the conventional cell.", "The remaining notes are on the crystal's structure and ground state.", "In our tests on compounds of Rh, Ir, Pd, Pt or Au with oxygen or a halogen, the gap in r²SCAN was typically 30 to 50% narrower than HSE06's, which may itself be too wide."], "caution": "Some of these results are doubtful; see the notes after them.", "values": {"refractive_index_at_long_wavelengths": 1.96, "electronic_permittivity": 3.85, "refractive_index_at_589_nm": 2.01, "refractive_index_at_589_nm_by_polarisation": {"at 12° from a": 1.92, "at 31° from b": 2.01, "at 19° from c": 2.11}, "birefringence_at_long_wavelengths": 0.17, "birefringence_at_589_nm": 0.19, "abbe_number": 27, "onset_of_direct_absorption_at_1_per_μm_eV": 3.95, "onset_above_band_gap_eV": 0.09, "onset_of_direct_absorption_at_10_per_μm_eV": 4.94, "direct_absorption_at_589_nm_per_μm": 0, "efficiency_of_an_ideal_solar_cell_0.5_μm_thick_by_direct_absorption_percent": 0.0}, "structure": {"cell": {"a": 5.835, "b": 7.374, "c": 8.109, "alpha": 105.35, "beta": 94.36, "gamma": 112.66}, "sites": [["Ba", "1a", 0.0008, 0.0003, 0.0003], ["Pd", "1a", 0.2191, 0.9977, 0.4747], ["I", "1a", 0.3011, 0.6928, 0.6898], ["I", "1a", 0.3075, 0.6432, 0.1739], ["I", "1a", 0.6111, 0.3441, 0.848], ["I", "1a", 0.6823, 0.308, 0.3425], ["O", "1a", 0.0326, 0.3955, 0.0943], ["O", "1a", 0.0801, 0.7809, 0.5928], ["O", "1a", 0.111, 0.7894, 0.2356], ["O", "1a", 0.1692, 0.697, 0.8862], ["O", "1a", 0.2919, 0.2109, 0.7066], ["O", "1a", 0.3401, 0.2131, 0.3528], ["O", "1a", 0.424, 0.6436, 0.3865], ["O", "1a", 0.483, 0.3109, 0.0417], ["O", "1a", 0.5765, 0.9396, 0.774], ["O", "1a", 0.6306, 0.6018, 0.8781], ["O", "1a", 0.688, 0.0639, 0.2283], ["O", "1a", 0.8121, 0.3393, 0.5637]], "relaxed_in": "r²SCAN", "starting_structure": "a measured one from the Crystallography Open Database"}, "ground_state": {"method": "r²SCAN", "program": "dft", "energy_above_hull_meV_per_atom": 0, "magnetic_order": "none"}, "notes_on_the_results": {"notes": ["Every transition is moved up by 1.51 eV, which makes the least direct gap 3.92 eV, as in HSE06. The band gap in HSE06 is 3.86 eV, and without phonons nothing is absorbed between the two.", "The transition across r²SCAN's least direct gap, at a point near k = (−0.42, 0.05, 0.45), is forbidden or nearly so: its Kane energy 2|p|²/m is under 0.01 eV. The first transition at that point whose mean Kane energy is 1 eV or more lies 2.36 eV higher.", "Some polarisation reaches 1 per μm at 3.93 eV, and each has done so by 4.45 eV. But they don't all reach it at once until 4.85 eV.", "Up to 11 eV, the mean ε₂, smoothed, has peaks of 4.9 at 6.6 eV and 3.9 at 8.8 eV.", "Spin–orbit coupling, which is left out, narrows the least direct gap by 0.11 eV, and may move the onsets by as much."]}, "run_times": {"this_property": ["HSE06 single point with band energies (18 atoms, 36 k-points, bands at 7 k-points): 1.7 min on 16 vCPUs (Intel Xeon).", "r²SCAN single point with independent-particle optics, 2 runs (18 atoms, 60 k-points): 18 s (1 k-point for the optics, 38 empty bands) and 3.6 min (72 empty bands) on 16 vCPUs (AMD EPYC).", "Together these used 90 vCPU-minutes."]}}